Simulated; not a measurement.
{"formula": "Eu2Sc2Sn2O", "space_group": "I4/mmm", "property": "magnetic ground state among collinear orders", "method": {"name": "r²SCAN", "program": "dft", "known_error": "On compounds whose moments are Eu's in our tests, it told rightly whether a magnet has a net moment or is an antiferromagnet in 40 of 65, gave a net moment to 25 of the 51 antiferromagnets, and gave moments to all 6 that have no magnetic order. Its competing phases and elements may have used any of our builds. Put on one zero, their energies agreed within 0.13 meV per atom in nine of ten, but about one magnetic run in fifty ended in another state."}, "notes": ["The moments are spins alone, and a site's is that within a sphere whose radius is about 0.4 of its atom's shortest bond.", "The values with spin–orbit coupling rest on a further run, with no atom moved and the spins started along c. All the others leave it out.", "The polarisation is averaged over about 0.1 eV.", "r²SCAN can make the volume of a compound of divalent Eu 5% too small. It also binds trivalent Eu too weakly, by about 0.6 eV for each Eu atom beyond its usual error, in our test against measurement.", "r²SCAN can choose the wrong magnetic order in a metal."], "caution": "Some of these results are doubtful; see the notes after them.", "values": {"magnetic_order": "ferromagnetic", "kind_of_order_is_decided_in_this_method": false, "net_moment_μB_per_formula_unit": 13.95, "magnetisation_T": 0.96, "site_moments_μB": {"Eu": 6.74, "Sn": -0.05}, "spin_polarisation_at_fermi_level_percent": 28, "with_spin_orbit": {"sizes_of_spin_moments_μB": {"Eu": 6.71}, "net_spin_moment_μB_per_formula_unit": 13.87}, "without_it_on_the_same_k_points": {"sizes_of_spin_moments_μB": {"Eu": 6.74}, "net_spin_moment_μB_per_formula_unit": 13.92}, "list_of_orders": [{"order": "parallel spins", "energy_meV_per_magnetic_atom": 0}, {"order": "spins opposed in none of the Eu–Eu pairs at 4.22 Å, none at 4.51 Å and all at 5.54 Å", "energy_meV_per_magnetic_atom": 0.6}, {"order": "spins opposed in half of the Eu–Eu pairs at 4.22 Å, all at 4.51 Å and all at 5.54 Å", "energy_meV_per_magnetic_atom": 2.7}, {"order": "spins opposed in half of the Eu–Eu pairs at 4.22 Å, half at 4.51 Å and all at 5.54 Å", "energy_meV_per_magnetic_atom": 4.3}]}, "structure": {"cell": {"a": 4.512, "c": 16.614}, "sites": [["Eu", "4e", 0, 0, 0.1667], ["Sc", "4c", 0, 0.5, 0], ["Sn", "4e", 0, 0, 0.3747], ["O", "2a", 0, 0, 0]], "relaxed_in": "r²SCAN", "starting_structure": "a guess, made by putting other elements into another crystal's structure, and relaxing or resizing it with learned potentials"}, "ground_state": {"method": "r²SCAN", "program": "dft", "energy_above_hull_meV_per_atom": 0}, "notes_on_the_results": {"notes": ["By their coarse meshes of k-points, the list's energies can be several meV off.", "The magnetic order is undecided, since the lowest states are too close to rank with confidence. One of them has opposed spins and no net moment, and the values are for another. The pairs that O bridges at over 140° are Eu–O–Eu at 5.54 Å (180°).", "This is the lowest state found from eight collinear starts. The list's distances and energies, per Eu, are from rougher runs with fewer k-points, on the structure relaxed from parallel spins. With the full k-points, and relaxed only where that promised a gain, the best other state lies 0.2 meV per Eu higher. The list leaves out further states, from +4.4 up.", "r²SCAN puts europium's filled 4f states too high, which often closes a gap, and then makes its magnetic order and spin polarisation unreliable. In that functional the crystal's electrons nearly fill whole bands, so the real one may well be a semiconductor.", "Spin–orbit coupling takes the ground state's density of states at the Fermi level from 0.16 to 0.37 per eV per atom."]}}